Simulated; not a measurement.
{"formula": "K2TlRhCl8", "space_group": "P2/m", "property": "refractive index and optical absorption", "method": {"name": "r²SCAN+rVV10 by independent particles, moved to HSE06's gap, without excitons, local fields, phonons or spin–orbit coupling", "program": "dft", "known_error": "In our tests on 54 crystals with direct gaps over 1.2 eV, it missed the refractive index measured below the gap by 3% on average, while Abbe numbers were about a quarter too high, and absorption near the edge was often only half the measured."}, "notes": ["If p, d or f levels of Tl form a band edge, spin–orbit coupling mixes them, which can brighten a weak or forbidden transition, though not one that parity forbids, and can shrink the spread between polarisations.", "The onsets share the error of HSE06's gap. In our tests on 13 compounds of Ru, Rh or Os without moments, to which it gave under 2.3 eV, HSE06's gap was always wider than the measured one, by 0.35 eV on average.", "In our tests on five halides of Tl or Pb, HSE06's gap with the coupling was 0.4 to 1.0 eV narrower than the measured one.", "The remaining notes are on the crystal's structure and ground state.", "In our tests on compounds of Rh, Ir, Pd, Pt or Au with oxygen or a halogen, the gap in r²SCAN+rVV10 was typically 30 to 50% narrower than HSE06's, which may itself be too wide."], "values": {"refractive_index_at_long_wavelengths": 1.93, "electronic_permittivity": 3.71, "refractive_index_at_589_nm": 2.04, "refractive_index_at_589_nm_by_polarisation": {"at 38° from a": 1.91, "at 38° from c": 2.01, "along b": 2.18}, "birefringence_at_long_wavelengths": 0.184, "birefringence_at_589_nm": 0.263, "abbe_number": null, "onset_of_direct_absorption_at_1_per_μm_eV": 2.55, "onset_above_band_gap_eV": 0.17, "onset_of_direct_absorption_at_10_per_μm_eV": 3.28, "direct_absorption_at_589_nm_per_μm": 0, "efficiency_of_an_ideal_solar_cell_0.5_μm_thick_by_direct_absorption_percent": 9.5}, "structure": {"cell": {"a": 5.927, "b": 7.735, "c": 7.148, "beta": 89.5}, "sites": [["K", "2i", 0, 0.2652, 0], ["Tl", "1g", 0.5, 0, 0.5], ["Rh", "1h", 0.5, 0.5, 0.5], ["Cl", "2m", 0.288, 0, 0.1976], ["Cl", "2n", 0.3156, 0.5, 0.2113], ["Cl", "4o", 0.2599, 0.2811, 0.612]], "relaxed_in": "r²SCAN+rVV10", "starting_structure": "a calculated one from the Alexandria database"}, "ground_state": {"method": "r²SCAN+rVV10", "program": "dft", "energy_above_hull_meV_per_atom": 84, "magnetic_order": "none"}, "notes_on_the_results": {"notes": ["Every transition is moved up by 1.00 eV, which makes the least direct gap 2.48 eV, as in HSE06. The band gap in HSE06 is 2.38 eV, and without phonons nothing is absorbed between the two.", "The transition across r²SCAN+rVV10's least direct gap, at Γ, is forbidden or nearly so: its Kane energy 2|p|²/m is under 0.01 eV. The first transition at that point whose mean Kane energy is 1 eV or more lies 2.91 eV higher.", "Some polarisation reaches 1 per μm at 2.54 eV, and at 2.68 eV all of them do, a spread of 0.14 eV. The first polarisation lies at 15° from a and the last along c, 77° apart.", "Up to 9 eV, the mean ε₂, smoothed by 0.1 eV, has peaks of 0.50 at 2.7 eV, 3.5 at 3.4 eV, 3.6 at 5.4 eV and 5.3 at 6.3 eV.", "The mean index rises by 0.2073 from 656 to 486 nm, for an Abbe number of 5.0, which doesn't count, since the crystal absorbs at or near those wavelengths.", "Sunlight (AM1.5G) offers 7.8 mA/cm² above the band gap of 2.38 eV, of which a film 500 nm thick on a mirror, with no reflection at its front, absorbs 5.0 by direct transitions. With only the radiative loss of a perfect absorber with that gap, a film's efficiency would be 9.5%."]}, "run_times": {"this_property": ["HSE06 single point with band energies (12 atoms, 54 k-points, bands at 7 k-points): 23 s on 16 vCPUs (Intel Xeon).", "r²SCAN+rVV10 single point with independent-particle optics (12 atoms, 48 k-points, 24-point k-mesh for the optics, 116 bands, k·p interpolation between the k-points): 66 s on 4 vCPUs (Intel Xeon).", "r²SCAN+rVV10 single point with independent-particle optics (12 atoms, 48 k-points, 1 k-point for the optics, 24 empty bands): 36 s on 4 vCPUs (Intel Xeon).", "Together these used 13 vCPU-minutes."]}}